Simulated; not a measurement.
{"formula": "Li4FeTaO6", "space_group": "C2", "property": "relaxed structure and formation energy", "method": {"name": "r²SCAN+U (U = 2.5 eV on Fe)", "program": "dft", "known_error": "On oxides and halides with a U in our tests, it missed measured formation enthalpies by 0.03 eV per atom and volumes by 1% on average. Its competing phases and elements may have used any of our builds. Put on one zero, their energies agreed within 0.13 meV per atom in nine of ten, but about one magnetic run in fifty ended in another state."}, "notes": ["A learned potential took the relaxation's first steps, and DFT finished it. No distortion of lower symmetry was looked for, except any that an order of spins or orbitals brings, so the crystal may be unstable against one.", "The values with spin–orbit coupling rest on a further run, with no atom moved and the spins started along c. All the others leave it out.", "The hull is built from a list of measured and predicted phases of these elements, in the same method. Most of those were relaxed by a learned potential and then loosely by DFT, which in a few left the potential's cell as it was.", "The energies of the metals with a U, and of O₂, F₂ and Cl₂, each have a shift that is fitted to measured formation enthalpies.", "A label such as Li1 counts that element's sites, in the structure's order.", "The formation energy is relative to bcc Li, Fe's fitted energy, bcc Ta and O₂'s fitted energy.", "Our list of phases has no other structure of this formula, so none was compared.", "Its gap is called direct or indirect in the zone of the magnetic cell, which is twice as large as the crystal's primitive cell and folds its bands.", "In our tests on oxides, the gap in r²SCAN with a U missed measured ones by 0.5 eV on average, and was about as often too wide as too narrow.", "r²SCAN+U can choose the wrong magnetic order, or give one to a crystal that really has none."], "values": {"formation_energy_eV_per_atom": -2.488, "energy_above_hull_meV_per_atom": 18, "band_gap_eV": 2.81, "gap_is_direct": false, "least_direct_gap_eV": 2.87, "density_g_per_cm3": 5.4, "volume_Å3_per_atom": 9.23, "magnetic_order": "antiferromagnetic", "kind_of_order_is_decided_in_this_method": true, "net_moment_μB_per_formula_unit": 0.0, "formation_energy_with_spin_orbit_eV_per_atom": -2.487, "band_gap_with_spin_orbit_eV": 2.8, "dimensions_of_bonding": 3, "is_polar": true, "nearest_neighbours_Å": {"Ta–O": 1.99, "Fe–O": 2.01, "Li–O": 2.07}, "neighbours": {"Li1, Li2, Li3 and Li4": "6 O at 2.07 to 2.24 Å [LiO₆ octahedron, angles 82 to 97°]", "Fe": "6 O (2 at 2.01 and 4 at 2.04 Å) [FeO₆ octahedron, angles 84 to 93°]", "Ta": "6 O (4 at 1.99 and 2 at 2.00 Å) [TaO₆ octahedron, angles 86 to 92°]", "O1, O2 and O3": "1 Ta at 1.99 to 2.00 Å, 1 Fe at 2.01 to 2.04 Å and 4 Li at 2.07 to 2.24 Å"}, "shortest_distances_of_other_pairs_Å": {"Li–Li": 2.82, "Li–Fe": 2.93, "Li–Ta": 2.96, "Fe–Ta": 2.97}, "lowest_mixture_of_other_formulas": [{"formula": "Li3TaO4", "space_group": "C2/c", "share_of_atoms": 0.667, "formation_energy_eV_per_atom": -2.784, "structure_is_from": "the Materials Project"}, {"formula": "LiFeO2", "space_group": "I4_1/amd", "share_of_atoms": 0.333, "formation_energy_eV_per_atom": -1.949, "structure_is_from": "the Materials Project"}], "energy_above_that_mixture_meV_per_atom": 18}, "structure": {"cell": {"a": 5.157, "b": 8.901, "c": 5.132, "beta": 109.81}, "sites": [["Li", "2a", 0, 0, 0], ["Li", "2a", 0, 0.317, 0], ["Li", "2a", 0, 0.6715, 0], ["Li", "2b", 0, 0.1607, 0.5], ["Fe", "2b", 0, 0.8293, 0.5], ["Ta", "2b", 0, 0.4944, 0.5], ["O", "4c", 0.2252, 0.6586, 0.7355], ["O", "4c", 0.2421, 0.4869, 0.2707], ["O", "4c", 0.2505, 0.839, 0.2675]], "relaxed_in": "r²SCAN+U (U = 2.5 eV on Fe)", "before_relaxation": {"source": "a calculated one from the Open Quantum Materials Database", "space_group": "C2", "cell": {"a": 5.119, "b": 8.841, "c": 5.103, "beta": 109.72}, "sites": [["Li", "2a", 0, 0, 0], ["Li", "2a", 0, 0.3153, 0], ["Li", "2a", 0, 0.6695, 0], ["Li", "2b", 0, 0.1606, 0.5], ["Fe", "2b", 0, 0.8287, 0.5], ["Ta", "2b", 0, 0.4937, 0.5], ["O", "4c", 0.2292, 0.6592, 0.7371], ["O", "4c", 0.2441, 0.4876, 0.2665], ["O", "4c", 0.2499, 0.8367, 0.2649]]}}, "notes_on_the_results": {"notes": ["Through their 6 O, Li1 to Li3 each share edges with 8 Li, 2 Fe and 2 Ta, and corners with 2 Li (Li–O–Li 173 to 174°), 2 Fe and 2 Ta. Through its 6 O, Li4 shares edges with 6 Li, 3 Fe and 3 Ta, and corners with 6 Li (Li–O–Li 173 to 174°). Through its 6 O, Fe shares edges with 9 Li and 3 Ta, and corners with 6 Li. Through its 6 O, Ta shares edges with 9 Li and 3 Fe, and corners with 6 Li.", "The relaxed crystal is itself among the listed phases, one from OQMD.", "Occupations of the d shells' natural orbitals, out of 1 for each spin, with U = 2.5 eV on Fe: Fe, majority 1.00 × 3, 0.99 × 2 and minority 0.27 × 2, 0.10 × 2, 0.09."]}, "run_times": {"relaxation_and_ground_state": ["The learned potential PET-OMat, first guess at the structure, which DFT may not use (12 atoms): 11 s on 4 vCPUs (AMD EPYC).", "r²SCAN+U single point, 7 runs: from 17 s (12 atoms, 100 k-points, spin-polarised) to 43 s (24 atoms, 32 k-points, spin-polarised, light settings) on 4 vCPUs, summing to 3.3 min.", "r²SCAN+U single point, 5 runs (spin-polarised): from 7 s (24 atoms, 32 k-points, light settings) to 28 s (24 atoms, 180 k-points) on 16 vCPUs, summing to 77 s.", "r²SCAN+U relaxation, 2 runs (12 atoms, 100 k-points, spin-polarised): 12 s (5 steps) and 14 s (7 steps) on 16 vCPUs (AMD EPYC).", "r²SCAN+U search for the lowest filling of the orbitals (12 atoms, 3×3×3 k-mesh, spin-polarised, light settings): 98 s on 4 vCPUs (AMD EPYC).", "r²SCAN+U single point with band energies, 4 runs (24 atoms, spin-polarised): from 16 s (32 k-points, bands at 12 k-points) to 55 s (180 k-points, bands at 133 k-points) on 16 vCPUs, summing to 2.3 min.", "r²SCAN+U+SOC single point with band energies (24 atoms, 32 k-points, bands at 12 k-points): 32 s on 16 vCPUs (AMD EPYC).", "Together these used 93 vCPU-minutes."]}}